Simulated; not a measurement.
{"formula": "HfZr2Co2Pd2As4", "space_group": "Pm", "property": "magnetic ground state among collinear orders", "method": {"name": "r²SCAN", "program": "dft", "known_error": "On metals of V to Ni other than oxides and halides in our tests, it told rightly whether a magnet has a net moment or is an antiferromagnet in 82 of 96, made strong magnets' net moments 14% too large on average, and gave moments to 13 of 22 that have no magnetic order. Its competing phases and elements may have used any of our builds. Put on one zero, their energies agreed within 0.13 meV per atom in nine of ten, but about one magnetic run in fifty ended in another state."}, "notes": ["The moments are spins alone, and a site's is that within a sphere whose radius is about 0.4 of its atom's shortest bond.", "A label such as Co1 counts that element's sites, in the structure's order.", "The values with spin–orbit coupling rest on a further run, with no atom moved and the spins started along c. All the others leave it out.", "r²SCAN puts the magnetic metals Cr, Fe and Co too low in energy beside many of their compounds, so one that has been made can seem unstable, most of all where that element is among its competing phases.", "Plain r²SCAN's moments in the antiferromagnetic metals that we tested were about right where the measured ones are large, but 1 to 2 μB too high where those are about 2 μB or less. Plain r²SCAN also gives moments, small or large, to many metals that have no magnetic order."], "caution": "Some of these results are doubtful; see the notes after them.", "values": {"magnetic_order": "antiferromagnetic", "kind_of_order_is_decided_in_this_method": false, "net_moment_μB_per_formula_unit": 0.0, "site_moments_μB": {"Hf": [0.03, -0.03], "Co1": [0.85, -0.85], "Co2": [0.8, -0.8]}, "with_spin_orbit": {"sizes_of_spin_moments_μB": {"Co": 0.82}}, "without_it_on_the_same_k_points": {"sizes_of_spin_moments_μB": {"Co": 0.83}}, "list_of_orders": [{"order": "the ground state's order (spins opposed in none of the Co1–Co2 pairs at 2.71 Å, none of the Co1–Co1 pairs at 3.89 Å, all of the Co1–Co2 pairs at 5.29 Å and all at 6.95 Å)", "energy_meV_per_magnetic_atom": -1.8}, {"order": "spins opposed in none of the Co1–Co2 pairs at 2.71 Å, none of the Co1–Co1 pairs at 3.89 Å, all of the Co1–Co2 pairs at 5.29 Å and none at 6.95 Å", "energy_meV_per_magnetic_atom": -0.7}, {"order": "parallel spins", "energy_meV_per_magnetic_atom": 0}]}, "structure": {"cell": {"a": 6.555, "b": 3.889, "c": 7.33, "beta": 92.2}, "sites": [["Hf", "1a", 0, 0, 0], ["Zr", "1b", 0.054, 0.5, 0.6159], ["Zr", "1b", 0.5434, 0.5, 0.4716], ["Co", "1a", 0.8947, 0, 0.358], ["Co", "1b", 0.1499, 0.5, 0.2495], ["Pd", "1a", 0.3668, 0, 0.7413], ["Pd", "1b", 0.6724, 0.5, 0.8686], ["As", "1a", 0.2578, 0, 0.3925], ["As", "1a", 0.7703, 0, 0.6622], ["As", "1b", 0.2843, 0.5, 0.954], ["As", "1b", 0.7905, 0.5, 0.1934]], "relaxed_in": "r²SCAN", "starting_structure": "a calculated one from the Open Quantum Materials Database"}, "ground_state": {"method": "r²SCAN", "program": "dft", "energy_above_hull_meV_per_atom": 36}, "notes_on_the_results": {"notes": ["By their coarse meshes of k-points, the list's energies can be several meV off.", "The magnetic order is undecided, since the lowest states are too close to rank with confidence. One of them has a net moment of 1.5 μB per formula unit, and the values are for another. Spins are parallel out to 3.89 Å, and opposed in all of the Co1–Co2 pairs at 5.29 Å and in none at 6.13 Å. The spins form (1 0 −1) layers 1.8 to 3.2 Å apart, two up and two down.", "This is the lowest state found from 14 collinear starts. The list's distances and energies, per Co, are from rougher runs with fewer k-points, on the structure relaxed from parallel spins. With the two compared states relaxed and with the full k-points, this state lies 2.6 meV per Co below parallel spins. The list leaves out further states, from +0.9 up."]}}